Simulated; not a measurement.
{"formula": "Ir4Ag2B3", "space_group": "Amm2", "property": "orbital make-up of the electronic states", "method": {"name": "r²SCAN, with Löwdin's projections of the states", "program": "our DFT code", "known_error": "In our tests on 61 crystals, our DFT code and VASP agreed within 0.05 eV on a centre and 1 point on a share nine times in ten, but another choice of orbitals often changes a share by 10 to 60% of itself, and typically moves a centre by 0.1 eV, or by 0.3 for an early metal's d and 0.7 for a metal's p."}, "notes": ["Our DFT code projects the states on free atoms' orbitals, made orthogonal by Löwdin's method, and our own script averages over energy, so counts and shares are approximate.", "A shell's centre is the mean energy of the middle 80% of its filled states, over all its element's atoms, and its marks are the means around their 10% and 90% points. Its count includes its share of the bonds, so a formally empty shell has one too.", "Energies are from the Fermi level, and states are counted down to −12 eV, or −17 for B 2p. A shell may have gaps between its marks, so its centre is a mean and needn't be a level. Weight in a distant band can pull a mark far out, and the centre too.", "Densities of states are of both spins, and are converged to about 5%, except beside narrow peaks and in dips. Those at the Fermi level are averaged over about 0.1 eV, so beside a steep edge they take in its tail.", "The rest of the states lies in shells that aren't named, such as most elements' outer s, or in no orbital, as between the atoms. Most metals' empty p shells aren't projected on, so their neighbours' counts and shares take in part of that weight.", "These states are calculated without spin–orbit coupling, which would split Ir 5d."], "values": {"filled_shells": {"Ir 5d": {"electrons_per_atom": 7.9, "centre_eV": -3.7, "lower_mark_eV": -7.4, "upper_mark_eV": -0.9}, "Ag 4d": {"electrons_per_atom": 9.8, "centre_eV": -4.55, "lower_mark_eV": -6.0, "upper_mark_eV": -2.9}, "B 2p": {"electrons_per_atom": 2.5, "centre_eV": -5.26, "lower_mark_eV": -8.6, "upper_mark_eV": -1.9}}, "states_at_the_fermi_level_per_eV_per_atom": 0.3, "mean_states_per_eV_per_atom_in_ranges_from_the_fermi_level": {"−1.5 to 0 eV": 0.58, "−0.3 to 0 eV": 0.32, "0 to 0.3 eV": 0.27, "0 to 1.5 eV": 0.26}, "shares_at_the_fermi_level_percent": {"Ir 5d": 67, "B 2p": 13, "Ag 4d": 4, "the rest": 17}, "states_at_the_fermi_level_per_eV_per_atom_of_its_element": {"Ir 5d": 0.45, "Ag 4d": 0.053, "B 2p": 0.12}}, "structure": {"cell": {"a": 2.811, "b": 2.836, "c": 28.235}, "sites": [["Ir", "2a", 0, 0, 0], ["Ir", "2a", 0, 0, 0.4109], ["Ir", "2b", 0.5, 0, 0.0908], ["Ir", "2b", 0.5, 0, 0.682], ["Ag", "2a", 0, 0, 0.2593], ["Ag", "2b", 0.5, 0, 0.8342], ["B", "2a", 0, 0, 0.1531], ["B", "2a", 0, 0, 0.5554], ["B", "2b", 0.5, 0, 0.9419]], "relaxed_in": "r²SCAN", "starting_structure": "a calculated one, made by putting other elements into a structure from the Materials Project or the Crystallography Open Database and relaxing it with the learned potential PET-OMat"}, "ground_state": {"method": "r²SCAN", "program": "our DFT code", "energy_above_hull_meV_per_atom": 21, "magnetic_order": "none"}, "notes_on_the_results": {"notes": ["Within 1.5 eV of the Fermi level the density of states, per eV and atom and averaged over about 0.1 eV, is highest (0.73) at −1.20 eV. Within 1.5 eV of the Fermi level it is lowest (0.21) at +0.85 eV."]}, "run_times": {"this_property": ["Our DFT code, r²SCAN single point with density of states (9 atoms, 13×13×13 k-mesh, 23×23×23 k-mesh for the density of states): 2.2 min on 16 vCPUs (AMD EPYC)."]}}